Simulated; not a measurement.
{"formula": "C8H10K2N2Zn", "space_group": "C2/c", "property": "electric field gradients and quadrupole couplings", "method": {"name": "r²SCAN+rVV10", "program": "dft", "known_error": "In our tests on 74 crystals, 83 quadrupole couplings of various elements lay typically 10% from the measured ones, and within 25% four times in five, though small ones can be far off."}, "notes": ["The gradients are for atoms at rest. Vzz is the tensor's principal value of largest size. A coupling is the size of eQVzz/h, for the isotope's tabulated quadrupole moment Q (Stone, IAEA, INDC(NDS)-0833, 2021). A site's number counts its element's sites in the structure's order.", "Our tests had no ²H, and no ¹⁴N in a molecule. Where water or a CH₃, NH₃ or NH₄ group turns, a measured coupling is an average, and can be far smaller.", "The remaining notes are on the crystal's structure and ground state.", "The gap in r²SCAN+rVV10 is typically 20 to 30% too narrow, by our tests."], "caution": "Some of these results are doubtful; see the notes after them.", "structure": {"cell": {"a": 14.693, "b": 12.473, "c": 7.048, "beta": 111.52}, "sites": [["K", "4c", 0.25, 0.25, 0], ["K", "4e", 0, 0.1121, 0.25], ["Zn", "4e", 0, 0.8196, 0.25], ["C", "8f", 0.0752, 0.2656, 0.6118], ["C", "8f", 0.0994, 0.0889, 0.96], ["C", "8f", 0.1259, 0.3039, 0.5241], ["C", "8f", 0.1607, 0.0329, 0.0853], ["N", "8f", 0.119, 0.4199, 0.0441], ["H", "8f", 0.059, 0.3873, 0.0616], ["H", "8f", 0.1028, 0.4174, 0.8907], ["H", "8f", 0.1189, 0.499, 0.0789], ["H", "8f", 0.1692, 0.3364, 0.4446], ["H", "8f", 0.2126, 0.0172, 0.6964]], "relaxed_in": "r²SCAN+rVV10", "starting_structure": "a measured one from the Crystallography Open Database"}, "values": {"sites": {"K1": {"Vzz_1e21_V_per_m2": 1.45, "asymmetry": 0.76, "isotope": "39K", "quadrupole_coupling_size_MHz": 2.12, "highest_NQR_line_MHz": 1.16}, "K2": {"Vzz_1e21_V_per_m2": -0.94, "asymmetry": 0.71, "isotope": "39K", "quadrupole_coupling_size_MHz": 1.37, "highest_NQR_line_MHz": 0.741}, "Zn": {"Vzz_1e21_V_per_m2": 0.96, "asymmetry": 0.95, "isotope": "67Zn", "quadrupole_coupling_size_MHz": 2.85, "highest_NQR_line_MHz": 0.759}, "C1": {"Vzz_1e21_V_per_m2": -5.26, "asymmetry": 0.03}, "C2": {"Vzz_1e21_V_per_m2": -4.95, "asymmetry": 0.06}, "C3": {"Vzz_1e21_V_per_m2": -2.68, "asymmetry": 0.06}, "C4": {"Vzz_1e21_V_per_m2": -2.91, "asymmetry": 0.08}, "N": {"Vzz_1e21_V_per_m2": -7.53, "asymmetry": 0.07, "Vzz_axis": "at 65° to the line to its nearest atom, an H", "isotope": "14N", "quadrupole_coupling_size_MHz": 3.72, "highest_NQR_line_MHz": 2.86}, "H1": {"Vzz_1e21_V_per_m2": 3.54, "asymmetry": 0.11, "isotope": "2H", "quadrupole_coupling_size_MHz": 0.244, "highest_NQR_line_MHz": 0.19}, "H2": {"Vzz_1e21_V_per_m2": 3.62, "asymmetry": 0.1, "isotope": "2H", "quadrupole_coupling_size_MHz": 0.25, "highest_NQR_line_MHz": 0.194}, "H3": {"Vzz_1e21_V_per_m2": 3.62, "asymmetry": 0.12, "isotope": "2H", "quadrupole_coupling_size_MHz": 0.25, "highest_NQR_line_MHz": 0.195}, "H4": {"Vzz_1e21_V_per_m2": 3.14, "asymmetry": 0.01, "isotope": "2H", "quadrupole_coupling_size_MHz": 0.217, "highest_NQR_line_MHz": 0.163}, "H5": {"Vzz_1e21_V_per_m2": 3.08, "asymmetry": 0.01, "isotope": "2H", "quadrupole_coupling_size_MHz": 0.213, "highest_NQR_line_MHz": 0.16}}}, "ground_state": {"method": "r²SCAN+rVV10", "program": "dft", "energy_above_hull_meV_per_atom": 384, "magnetic_order": "none"}, "notes_on_the_results": {"notes": ["Among the atoms of N, Vzz lies along 2 different directions.", "By Löwdin's projections, N's p orbital along the axis of Vzz holds 1.79 electrons, and the two across it 1.31 each on average. These counts move charge from anions to cations, so they compare only between sites with like neighbours, and to about 0.03 electron. In our tests such counts followed large changes of a gradient, but not always those of about 10%.", "Where the asymmetry is near 1, Vzz's sign and axis say little.", "The remaining notes are on the crystal's structure and ground state.", "Its volume ends 7% smaller than in the measured structure from which it began."]}, "run_times": {"this_property": ["r²SCAN+rVV10 single point with electric field gradients (46 atoms, 75 k-points): 15 s on 16 vCPUs (AMD EPYC).", "r²SCAN+rVV10 single point (46 atoms, 75 k-points): 23 s on 16 vCPUs (AMD EPYC).", "Together these used 10 vCPU-minutes."]}}